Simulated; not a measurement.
{"material": "Hf0.5Zr0.5O2 with Ba on 3.12% of the cation sites and compensating vacancies on 1.56% of the O sites, as a (001) film at +2% biaxial strain", "wanted": "its permittivity, stiffness and piezoelectric constants", "series": ["Hf0.5Zr0.5O2 with 1 X on cation sites and 1 anion vacancy, in a cell of 32 formula units, as a (001) film at +2% strain: the element X changes", "Hf0.5Zr0.5O2 with 1 Ba on cation sites and 1 anion vacancy, in a cell of 32 formula units, as a (001) film: the strain changes", "Fluorite oxides with 1 Ba on cation sites and 1 anion vacancy, in a cell of 32 formula units, as a (001) film at +2% strain: the host changes", "Hf0.5Zr0.5O2 with n Ba on cation sites and n anion vacancies, in a cell of 32 formula units, as a (001) film at +2% strain: the number n changes"], "method": "Plane-wave PAW DFT in our DFT code, at 0 K, in a neutral periodic cell of 32 formula units, Zr16Hf15BaO63, with a smooth cutoff centred at 570 eV (510 in HSE06). Structures were searched with the learned potential PET-MAD, and relaxed on the forces of r²SCAN+rVV10. The cations are in one fixed quasi-random arrangement. Vacancies and guest anions are on the lowest sites that a search of each stress-free phase found. The search for the tetragonal phase leans against forms in which Hf and Zr lose their eighth bond, so such a form can lie lower. The film is a bulk cell with no surfaces, whose plane is held at this strain from the same composition's stress-free polar phase (positive is tensile). It can stretch and shear out of that plane. The other phases are clamped to that plane, each in the lowest of the orientations that fit it best. One that wasn't found may last in an orientation that fits less well. Values in r²SCAN, PBEsol and LDA are each relaxed again in that functional, on its own lattice. Gaps are between the last filled and the first empty level on four k-points that include Γ, after a search for lower electronic states, and HSE06's are on the r²SCAN+rVV10 structures. Optical permittivities and Born charges are by perturbation theory, on k-points that our DFT code refines. The ions' harmonic response, the stiffness and the Berry phases are by finite differences on the k-point (¼, ¼, ¼).", "definitions": "Permittivities are relative and at fixed strain, stiffnesses are at fixed field, and piezoelectric constants are the proper ones. All are those of one domain, with no part from moving walls, hopping defects or a change of phase. Axes 1, 2 and 3 are x, y and z, which lie along or near each cell's a, b and c. In the polar phase a is the long axis, and c points along the polarisation as counted from the fluorite structure. The tetragonal phase has a cell like the fluorite's, and its fourfold axis is that of its largest shift, which is usually a. d33f is along the normal of the film, with the plane across it clamped. A mean is a third of the trace. Stiffnesses are the slopes of the stress in the strained state, and C13 is that of σ3. The effective polar frequency is that at which one vibration with all the Born charges' strength would give the ions' part of the permittivity. The shifts are means along axis 3, for a field or a strain along it, and linearity is tested only there. Coordinations are Hoppe's effective ones.", "known_errors": ["Mean errors of r²SCAN+rVV10 against measurements at room temperature, with marks that were set beforehand: monoclinic and polar fluorites' static permittivity, 17% on 4 values (mark 25%); bulk yttria-stabilised zirconia's static permittivity, 21% on 4 values (mark 20%) and 44% on 1 change with doping, which misses; doped tetragonal and cubic films' static permittivity, 41% on 6 values (mark 25%), which misses; yttria-stabilised zirconia's optical permittivity, 9% on 1 value (mark 10%).", "For HfO2 and its alloys alone, the sizes were off by these amounts: static permittivity −31 to +145% (8 values).", "For ZrO2 and its alloys alone, the sizes were off by these amounts: static permittivity −11 to +27% (6 values); optical permittivity +9% (1 value).", "Laboratories differ by up to about half on these permittivities. Stiffnesses, piezoelectric constants, strained films and uncompensated vacancies weren't checked against measurements.", "Against denser k-meshes, in one or two doped cells, the semilocal permittivities, stiffnesses and e33 moved by 0.2% at most, and the shears' e by under 2%, but the one k-point splits tetragonal HfO2's two equal principal values by up to 6%.", "In 16 polar cells VASP, along our DFT code's patterns of shifts, differed on average by 2.9% in the ions' part of ε33, 3.7% in e33 and 0.6% in C33.", "In 3 doped hafnias, the standard deviation between two or three quasi-random arrangements was 0 to 2% in the monoclinic phase's mean static permittivity, 1 to 5% in the polar one's, 18 to 39% in the tetragonal one's and 7 to 43% in e33.", "In 5 doped zirconias, the standard deviation between two or three quasi-random arrangements was 0 to 1% in the monoclinic phase's mean static permittivity, 1 to 10% in the polar one's, 2 to 7% in the tetragonal one's and 3 to 32% in e33."], "doubts": ["Some of these results are doubtful; see the notes after them."], "phases": {"polar orthorhombic (Pca2₁)": {"mean_static_permittivity": {"r²SCAN+rVV10": 26.0, "r²SCAN": 27.4, "PBEsol": 27.6, "LDA": 25.4}, "static_permittivity_normal_to_the_film": {"r²SCAN+rVV10": 27.2, "r²SCAN": 28.9, "PBEsol": 28.2, "LDA": 25.9}, "static_permittivity_11_22_33": {"r²SCAN+rVV10": [22.0, 28.8, 27.2], "r²SCAN": [22.3, 31.0, 28.9], "PBEsol": [23.5, 31.0, 28.2], "LDA": [22.2, 28.0, 25.9]}, "mean_optical_permittivity": {"r²SCAN+rVV10": 4.86, "r²SCAN": 4.82, "PBEsol": 5.29, "LDA": 5.3}, "e33_C_per_m2": {"r²SCAN+rVV10": -2.14, "r²SCAN": -2.23, "PBEsol": -2.06, "LDA": -2.14}, "e31_C_per_m2": {"r²SCAN+rVV10": -3.09, "r²SCAN": -3.91, "PBEsol": -2.97, "LDA": -2.23}, "e32_C_per_m2": {"r²SCAN+rVV10": -2.19, "r²SCAN": -2.43, "PBEsol": -2.12, "LDA": -1.92}, "e15_C_per_m2": {"r²SCAN+rVV10": -0.6, "r²SCAN": -0.74, "PBEsol": -0.61, "LDA": -0.45}, "e24_C_per_m2": {"r²SCAN+rVV10": 0.4, "r²SCAN": 0.29, "PBEsol": 0.43, "LDA": 0.5}, "d33f_pm_per_V": {"r²SCAN+rVV10": -6.43, "r²SCAN": -6.84, "PBEsol": -6.45, "LDA": -6.45}, "C11_C22_C33_GPa": {"r²SCAN+rVV10": [239, 339, 335], "r²SCAN": [169, 329, 331], "PBEsol": [235, 327, 323], "LDA": [302, 349, 333]}, "C23_C13_C12_GPa": {"r²SCAN+rVV10": [100, 65, 67], "r²SCAN": [95, 40, 39], "PBEsol": [99, 69, 69], "LDA": [108, 93, 98]}, "C44_C55_C66_GPa": {"r²SCAN+rVV10": [83, 66, 97], "r²SCAN": [79, 53, 89], "PBEsol": [77, 62, 92], "LDA": [84, 76, 104]}, "gap_eV": {"r²SCAN+rVV10": 4.11, "r²SCAN": 4.16, "PBEsol": 3.62, "LDA": 3.58, "HSE06": 5.19}, "lattice_constants_A": {"r²SCAN+rVV10": [5.377, 5.143, 5.034], "r²SCAN": [5.394, 5.156, 5.053], "PBEsol": [5.368, 5.138, 5.025], "LDA": [5.321, 5.099, 4.976]}, "what_explains_them_in_r²SCAN+rVV10": {"angles_deg": [90.0, 90.2, 90.0], "volume_per_cation_site_A3": 34.81, "density_g_per_cm3": 7.875, "by_element": {"Ba": {"coordination": 7.0, "bond_A": 2.617, "bader_charge_e": 1.54, "mean_born_charge_e": 2.83, "shift_against_O_pm_per_MV_per_cm": 0.6, "shift_against_O_pm_per_percent_of_strain": -2.23}, "Hf": {"coordination": 6.5, "bond_A": 2.138, "bader_charge_e": 2.73, "mean_born_charge_e": 5.23, "shift_against_O_pm_per_MV_per_cm": 0.96, "shift_against_O_pm_per_percent_of_strain": -1.43}, "Zr": {"coordination": 6.5, "bond_A": 2.153, "bader_charge_e": 2.69, "mean_born_charge_e": 5.29, "shift_against_O_pm_per_MV_per_cm": 0.98, "shift_against_O_pm_per_percent_of_strain": -1.45}, "O": {"coordination": 3.3, "bond_A": 2.147, "bader_charge_e": -1.36, "mean_born_charge_e": -2.64}}, "mean_stress_in_the_plane_GPa": 7.7, "anions'_mean_polar_shift_A": 0.263, "vacancies'_and_guest_anions'_sites": [{"what": "anion vacancy", "bonded_sites": ["Ba", "Hf", "Zr"], "nearest_dopant_A": 2.1}], "effective_polar_frequency_per_cm": 278, "ions'_part_of_the_permittivity_33": {"linear": 22.4, "between fields of ±1 MV/cm": 22.4}, "with_the_ions_clamped": {"e33_C_per_m2": 0.56, "C33_GPa": 406}, "ions'_part_of_e33_C_per_m2": {"linear": -2.7, "between strains of ±0.5%": -2.7}}}, "tetragonal (P4₂/nmc)": {"orientation": "It has its fourfold axis in the film's plane.", "mean_static_permittivity": {"r²SCAN+rVV10": 35.5, "r²SCAN": 35.5, "PBEsol": 40.4, "LDA": 41.7}, "static_permittivity_normal_to_the_film": {"r²SCAN+rVV10": 41.9, "r²SCAN": 42.2, "PBEsol": 46.6, "LDA": 48.2}, "static_permittivity's_principal_values": {"r²SCAN+rVV10": [22.5, 38.6, 45.4], "r²SCAN": [22.5, 39.9, 44.1], "PBEsol": [23.7, 46.6, 51.0], "LDA": [24.3, 43.3, 57.4]}, "mean_optical_permittivity": {"r²SCAN": 4.76, "PBEsol": 5.21, "LDA": 5.25}, "gap_eV": {"r²SCAN+rVV10": 4.59, "r²SCAN": 4.64, "PBEsol": 4.1, "LDA": 4.03, "HSE06": 5.75}, "lattice_constants_A": {"r²SCAN+rVV10": [5.377, 5.143, 5.082], "r²SCAN": [5.394, 5.156, 5.102], "PBEsol": [5.368, 5.138, 5.077], "LDA": [5.321, 5.099, 5.024]}, "share_of_Hf_and_Zr_with_eight_bonds_of_those_that_vacancies_allow": {"r²SCAN+rVV10": 0.29, "r²SCAN": 0.22, "PBEsol": 0.29, "LDA": 0.41}, "what_explains_them_in_r²SCAN+rVV10": {"angles_deg": [88.9, 90.0, 90.0], "volume_per_cation_site_A3": 35.13, "density_g_per_cm3": 7.802, "by_element": {"Ba": {"coordination": 8.0, "bond_A": 2.638, "bader_charge_e": 1.56, "mean_born_charge_e": 2.8, "shift_against_O_pm_per_MV_per_cm": 1.88}, "Hf": {"coordination": 6.1, "bond_A": 2.118, "bader_charge_e": 2.72, "mean_born_charge_e": 5.22, "shift_against_O_pm_per_MV_per_cm": 1.57}, "Zr": {"coordination": 6.2, "bond_A": 2.142, "bader_charge_e": 2.69, "mean_born_charge_e": 5.31, "shift_against_O_pm_per_MV_per_cm": 1.82}, "O": {"coordination": 3.1, "bond_A": 2.134, "bader_charge_e": -1.36, "mean_born_charge_e": -2.64}}, "mean_stress_in_the_plane_GPa": 6.2, "anions'_mean_tetragonal_shift_along_a_b_c_A": [0.29, 0.04, 0.05], "vacancies'_and_guest_anions'_sites": [{"what": "anion vacancy", "bonded_sites": ["Hf", "Hf", "Hf", "Hf"], "nearest_dopant_A": 4.1}], "effective_polar_frequency_per_cm": 230, "ions'_part_of_the_permittivity_33": {"linear": 37.1, "between fields of ±1 MV/cm": 37.6}}}, "monoclinic (P2₁/c)": {"orientation": "It has its long axis (when stress-free) in the film's plane and its twofold axis in the film's plane.", "mean_static_permittivity": {"r²SCAN+rVV10": 18.8, "r²SCAN": 19.3, "PBEsol": 19.7, "LDA": 18.6}, "static_permittivity_normal_to_the_film": {"r²SCAN+rVV10": 20.9, "r²SCAN": 21.4, "PBEsol": 22.1, "LDA": 20.9}, "static_permittivity's_principal_values": {"r²SCAN+rVV10": [15.9, 19.4, 21.0], "r²SCAN": [16.4, 19.9, 21.5], "PBEsol": [16.7, 20.3, 22.1], "LDA": [15.7, 19.1, 20.9]}, "mean_optical_permittivity": {"r²SCAN+rVV10": 4.69, "r²SCAN": 4.67, "PBEsol": 5.09, "LDA": 5.1}, "gap_eV": {"r²SCAN+rVV10": 4.26, "r²SCAN": 4.29, "PBEsol": 3.73, "LDA": 3.7, "HSE06": 5.36}, "lattice_constants_A": {"r²SCAN+rVV10": [5.377, 5.143, 5.147], "r²SCAN": [5.394, 5.156, 5.163], "PBEsol": [5.368, 5.138, 5.145], "LDA": [5.321, 5.099, 5.103]}, "what_explains_them_in_r²SCAN+rVV10": {"angles_deg": [90.2, 99.4, 90.0], "volume_per_cation_site_A3": 35.11, "density_g_per_cm3": 7.807, "by_element": {"Ba": {"coordination": 5.8, "bond_A": 2.535, "bader_charge_e": 1.54, "mean_born_charge_e": 2.89, "shift_against_O_pm_per_MV_per_cm": 0.79}, "Hf": {"coordination": 6.6, "bond_A": 2.121, "bader_charge_e": 2.72, "mean_born_charge_e": 5.18, "shift_against_O_pm_per_MV_per_cm": 0.6}, "Zr": {"coordination": 6.6, "bond_A": 2.137, "bader_charge_e": 2.68, "mean_born_charge_e": 5.24, "shift_against_O_pm_per_MV_per_cm": 0.63}, "O": {"coordination": 3.3, "bond_A": 2.132, "bader_charge_e": -1.35, "mean_born_charge_e": -2.61}}, "mean_stress_in_the_plane_GPa": -0.6, "vacancies'_and_guest_anions'_sites": [{"what": "anion vacancy", "bonded_sites": ["Ba", "Hf", "Zr"], "nearest_dopant_A": 2.1}], "effective_polar_frequency_per_cm": 340, "ions'_part_of_the_permittivity_33": {"linear": 16.1, "between fields of ±1 MV/cm": 16.1}}}}, "changes": {"from": "Hf0.5Zr0.5O2 with Ba on 3.12% of the cation sites and compensating vacancies on 1.56% of the O sites, as a (001) film at 0% biaxial strain", "the polar phase's static permittivity normal to the film": {"r²SCAN+rVV10": 2.3, "r²SCAN": 3.2, "PBEsol": 2.4, "LDA": 1.6, "methods_agree_on_the_sign": "yes"}, "the polar phase's e33, in C/m²": {"r²SCAN+rVV10": -0.63, "r²SCAN": -0.88, "PBEsol": -0.63, "LDA": -0.49, "methods_agree_on_the_sign": "yes"}, "the polar phase's d33 with its plane clamped, in pm/V": {"r²SCAN+rVV10": -2.26, "r²SCAN": -3.14, "PBEsol": -2.37, "LDA": -1.86, "methods_agree_on_the_sign": "yes"}, "the tetragonal phase's static permittivity normal to the film, with its fourfold axis in the film's plane": {"methods_agree_on_the_sign": "yes", "note": "In at least one method the other case's tetragonal cell is far from its pure phase."}}, "r²SCAN+rVV10_structure_of_the_polar_phase": {"cell_A": [[10.755, 0.0, 0.0], [0.0, 10.287, 0.0], [-0.027, -0.006, 10.067]], "fractional_positions": {"Ba": "0.0086 0.0269 0.0148", "Hf": "0.9811 0.9897 0.4987; 0.0150 0.7531 0.2473; 0.9808 0.4990 0.5028; 0.0153 0.2603 0.7399; 0.7333 0.7583 0.5007; 0.7276 0.2535 0.4978; 0.5185 0.7553 0.7505; 0.5148 0.7554 0.2494; 0.4879 0.4944 0.9985; 0.4828 0.4931 0.4970; 0.5155 0.2567 0.7473; 0.2647 0.9862 0.2541; 0.2384 0.7519 0.9973; 0.2301 0.7570 0.5006; 0.2522 0.2628 0.9877", "Zr": "0.0130 0.7596 0.7548; 0.9831 0.4849 0.9970; 0.0081 0.2669 0.2722; 0.7682 0.9916 0.7491; 0.7611 0.9886 0.2514; 0.7403 0.7592 0.0023; 0.7636 0.4908 0.7503; 0.7621 0.4936 0.2486; 0.7275 0.2556 0.9985; 0.4862 0.9877 0.9986; 0.4820 0.9879 0.5020; 0.5107 0.2556 0.2502; 0.2638 0.9856 0.7542; 0.2660 0.4948 0.7442; 0.2622 0.4915 0.2467; 0.2356 0.2527 0.4973", "O": "0.8608 0.8538 0.8704; 0.8869 0.8570 0.6239; 0.8605 0.8583 0.3799; 0.8778 0.8388 0.1338; 0.9324 0.5885 0.8235; 0.8171 0.5941 0.5726; 0.9302 0.5898 0.3246; 0.8152 0.5820 0.0695; 0.8603 0.3537 0.8745; 0.8881 0.3617 0.6237; 0.8582 0.3573 0.3780; 0.8923 0.3475 0.1260; 0.9230 0.1007 0.7901; 0.8114 0.0870 0.5556; 0.9340 0.0881 0.3104; 0.7929 0.0947 0.0785; 0.6125 0.8899 0.8766; 0.6359 0.8878 0.6256; 0.6086 0.8872 0.3763; 0.6344 0.8885 0.1268; 0.6809 0.6551 0.8221; 0.5671 0.6544 0.5725; 0.6808 0.6559 0.3240; 0.5681 0.6549 0.0757; 0.6094 0.3914 0.8737; 0.6376 0.3873 0.6250; 0.6082 0.3899 0.3760; 0.6357 0.3892 0.1256; 0.6740 0.1552 0.8212; 0.5639 0.1547 0.5727; 0.6753 0.1562 0.3232; 0.5513 0.1587 0.0710; 0.3682 0.8532 0.8776; 0.3854 0.8556 0.6284; 0.3600 0.8530 0.3777; 0.3917 0.8606 0.1277; 0.4329 0.5937 0.8238; 0.3185 0.5932 0.5705; 0.4301 0.5891 0.3195; 0.3183 0.5862 0.0708; 0.3677 0.3599 0.8668; 0.3905 0.3572 0.6189; 0.3575 0.3572 0.3692; 0.3891 0.3584 0.1183; 0.4235 0.0965 0.8270; 0.3140 0.0897 0.5746; 0.4262 0.0896 0.3239; 0.2904 0.0890 0.0737; 0.1279 0.8769 0.8715; 0.1333 0.8938 0.6232; 0.1085 0.8883 0.3762; 0.1523 0.8639 0.1378; 0.1804 0.6478 0.8260; 0.0686 0.6560 0.5772; 0.1812 0.6515 0.3298; 0.0721 0.6383 0.0811; 0.1157 0.3856 0.8771; 0.1404 0.3880 0.6245; 0.1098 0.3976 0.3789; 0.1370 0.3508 0.1263; 0.1720 0.1508 0.8314; 0.0631 0.1619 0.5612; 0.1751 0.1524 0.3195"}}, "notes_on_the_results": {"doubts": ["In every method the tetragonal cell has distorted with the cell's own period, and only 22 to 41% of the Hf and Zr that could have eight bonds keep them. That can halve its permittivity."]}, "run_times": ["one phase's search with PET-MAD, and its r²SCAN+rVV10 relaxations in our DFT code, 3 runs (95 atoms): 437 to 1,236 s each on 4 vCPUs (AMD EPYC).", "one phase's search with PET-MAD, and its r²SCAN+rVV10 relaxations in our DFT code, 3 runs (95 atoms): 582 to 2,456 s each on 8 vCPUs (AMD EPYC).", "one phase's r²SCAN+rVV10 relaxations in our DFT code as a clamped film, with starts and steps from PET-MAD, 3 runs (95 atoms): 284 to 803 s each on 8 vCPUs (Intel Xeon).", "r²SCAN+rVV10 relaxations and responses to fields and strains, for 3 phases, in our DFT code (95 atoms): 5,983 s on 16 vCPUs (Intel Xeon).", "the phases relaxed again in r²SCAN, in our DFT code, with steps from PET-MAD (95 atoms): 384 s on 8 vCPUs (Intel Xeon).", "r²SCAN relaxations and responses to fields and strains, for 3 phases, in our DFT code (95 atoms): 3,220 s on 16 vCPUs (Intel Xeon).", "the phases relaxed again in PBEsol, in our DFT code, with steps from PET-MAD (95 atoms): 230 s on 8 vCPUs (AMD EPYC).", "PBEsol relaxations and responses to fields and strains, for 3 phases, in our DFT code (95 atoms): 2,532 s on 16 vCPUs (AMD EPYC).", "the phases relaxed again in LDA, in our DFT code, with steps from PET-MAD (95 atoms): 218 s on 8 vCPUs (AMD EPYC).", "LDA relaxations and responses to fields and strains, for 3 phases, in our DFT code (95 atoms): 2,278 s on 16 vCPUs (AMD EPYC).", "HSE06 single points in our DFT code, with a search for lower electronic states (95 atoms): 32 s on one H100."]}